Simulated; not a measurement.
{"series": "Crystals of Ni with 1 ligand bound by 1 N and 1 O, 2 ligands bound by 2 O", "what_changes": "the ligands, or the crystal's form", "about": "These values are gathered from the members' own records, and the series may have further members that aren't given here. A pair of members is compared in the methods that have both. The methods disagree on it if two put it in opposite orders, each by more than any stated margin, and it's otherwise too close to tell if one is within that margin. Signs are counted likewise. A percentage is null where the mean size is within the margin. Agreement between methods doesn't show that they're right.", "quantities": [{"quantity": "the static energy of sublimation, in kJ/mol", "methods_and_checks": ["Plane-wave PAW DFT in VASP 6.6.1, at 520 eV, without spin–orbit coupling. rev-vdW-DF2 relaxed the crystal, with its cell and in its starting symmetry unless a mode at Γ proved clearly unstable, and the free molecule. r²SCAN-D4, r²SCAN+rVV10 and, in all but the dearest crystals, PBE0-D4 are single points on those structures. The compound is taken to stay this crystal and to evaporate whole: melting, other crystal forms, the loss of a ligand and decomposition weren't calculated, so a value doesn't show that it can be sublimed. In a check against measurements, rev-vdW-DF2 met our marks for enthalpies and temperatures, but missed our mark for changes between like compounds. They're mostly halides, carbonyls, cyclopentadienyls and β-diketonates, with no amide or alkoxide. Some vibrations, single points and gases' shapes were redone after its first scores. On 69 measured crystals the enthalpy's mean error was 13% in rev-vdW-DF2, 13% in r²SCAN-D4, 19% in r²SCAN+rVV10 and 11% in PBE0-D4, with biases of +8%, +3%, +17% and +3%. Part of that is the measurements', as two of one compound differ by 13% on average, in the 39 that have several. In rev-vdW-DF2 the change between 92 like pairs was off by 14 kJ/mol (81% of its mean size), with the right sign in 40 of the 53 changes of 10 kJ/mol or more. On 29, the kelvins at which a measured pressure is reached were off by 8%, 12%, 8% and 12%, in that order of methods, and the pressures by a mean 1.0, 1.6, 1.0 and 1.7 powers of ten. For the 16 metal-organics, hypothetical packings included, log10 of the calculated pressure over the measured one averaged +1.2, +1.9, +0.1 and +2.4, and 9 M(acac)3's entropies of sublimation were 12 to 20% too high, which r²SCAN+rVV10's high enthalpies offset. Hypothetical packings were off by 24% in 25 enthalpies and 15% in 6 temperatures, in rev-vdW-DF2. The worst temperature, ZrBr4's, was off by -44%."], "members": [{"member": "Ni(C4H11NO)(acac)2 (C4H11NO is CN(C)CCO; acac is CC(=O)C=C(C)[O-]) in P-1, COD 7204153", "rev-vdW-DF2": 152.4, "r²SCAN-D4": 145.9, "r²SCAN+rVV10": 161.6, "PBE0-D4": 141.0}, {"member": "Ni(thd)2(C5H13NO) (thd is CC(C)(C)C(=O)C=C([O-])C(C)(C)C; C5H13NO is COCCN(C)C) in P2_1/c, COD 4320016", "rev-vdW-DF2": 143.6, "r²SCAN-D4": 122.1, "r²SCAN+rVV10": 146.1, "PBE0-D4": 114.6}], "agreement": {"margin": 2.0, "all methods": {"on_each_member's_sign": {"agree": 2, "disagree": 0}, "on_each_pair's_order": {"agree": 1, "disagree": 0}}, "r²SCAN-D4 against rev-vdW-DF2": {"on_each_member's_sign": {"agree": 2, "disagree": 0}, "on_each_pair's_order": {"agree": 1, "disagree": 0}, "mean_difference": -14.0, "mean_absolute_difference_as_percent_of_the_mean_size": 9.5, "mean_absolute_difference_in_changes_between_members_as_percent_of_their_mean_size": 170.5}, "r²SCAN+rVV10 against rev-vdW-DF2": {"on_each_member's_sign": {"agree": 2, "disagree": 0}, "on_each_pair's_order": {"agree": 1, "disagree": 0}, "mean_difference": 5.85, "mean_absolute_difference_as_percent_of_the_mean_size": 4.0, "mean_absolute_difference_in_changes_between_members_as_percent_of_their_mean_size": 76.1}, "PBE0-D4 against rev-vdW-DF2": {"on_each_member's_sign": {"agree": 2, "disagree": 0}, "on_each_pair's_order": {"agree": 1, "disagree": 0}, "mean_difference": -20.2, "mean_absolute_difference_as_percent_of_the_mean_size": 13.6, "mean_absolute_difference_in_changes_between_members_as_percent_of_their_mean_size": 200.0}}}]}